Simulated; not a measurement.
{"formula": "Pd3As", "space_group": "I-4", "property": "surface energy and work function", "of": {"face": "(1 0 1)", "terminations": ["As, with Pd at 0.48 Å and Pd at 0.72 Å beneath it as cut", "Pd, with Pd at 0.16 Å and PdAs at 0.32 Å beneath it as cut"]}, "method": {"name": "r²SCAN on a slab", "program": "dft", "known_error": "In our r²SCAN tests, work functions were 0.2 eV too low on average and up to 0.7 (37 faces of 16 crystals), and five elements' mean surface energies within 21% of measurement; compounds' are untested."}, "notes": ["The surface stress is rough: in our test on one face of a metal, it went from 0.8 to 1.9 N/m with the mesh and the thickness.", "The cut breaks 30.3 Pd–Pd (2.72 to 3.21 Å) and 17.8 Pd–As (2.47 to 2.64 Å) bonds per nm², for the two new faces together.", "The slab's two sides differ, so its energy and stress are their means, and any pair of numbers is in the order of the terminations.", "The slab is bare and stoichiometric. A learned potential (PET-OMat) chose its cut and starting positions, from which r²SCAN relaxed it, with its middle held. A reconstruction may have been missed, and no other thickness was tried."], "caution": "The crystal's structure or ground state is in some doubt; see the notes after the results.", "values": {"mean_surface_energy_J_per_m2": 1.28, "work_function_eV": [4.86, 4.67], "mean_tensile_surface_stress_averaged_over_directions_N_per_m": 2.0, "outer_atoms_move_out_from_slab_middle_A": [{"As": -0.18}, {"Pd": -0.17}]}, "structure": {"cell": {"a": 10.06, "c": 4.842}, "sites": [["Pd", "8g", 0.0322, 0.1352, 0.2273], ["Pd", "8g", 0.076, 0.6119, 0.0103], ["Pd", "8g", 0.1723, 0.7208, 0.4947], ["As", "8g", 0.0446, 0.2181, 0.7297]], "relaxed_in": "r²SCAN", "starting_structure": "a calculated one from the Materials Project", "slab": {"atoms": 48, "thickness_A": 13.1, "surface_cell": {"a": 7.51, "b": 7.51, "gamma": 84.0}}}, "ground_state": {"method": "r²SCAN", "program": "dft", "energy_above_hull_meV_per_atom": 0, "magnetic_order": "none"}, "notes_on_the_results": {"notes": ["Another cut of this face gives 1.3 J/m², as the mean of its two sides.", "The remaining notes are on the crystal's structure and ground state.", "Learned potentials relaxed some other structures of this formula and put them higher, and DFT didn't calculate them, so one may still be lower."]}, "run_times": {"this_property": ["The learned potential PET-OMat, first guess at the structure, which DFT may not use (16 atoms): 10 s on 4 vCPUs (AMD EPYC).", "The learned potential PET-OMat, screening and relaxations of candidate slabs, 3 runs (at most 112 atoms): from 1.7 min (1 face) to 4.6 min (15 faces) on 16 vCPUs (AMD EPYC), summing to 9.3 min.", "r²SCAN relaxation in a fixed cell, 4 runs (cell with vacuum): from 92 s (32 atoms, 64 k-points, 5 steps) to 2.9 min (48 atoms, 25 k-points, 5 steps) on 16 vCPUs (AMD EPYC), summing to 9.1 min.", "r²SCAN single point, 7 runs: from 86 s (32 atoms, 144 k-points, cell with vacuum) to 3.1 min (48 atoms, 64 k-points, cell with vacuum) on 16 vCPUs (AMD EPYC), summing to 16 min.", "Together these used 9.2 vCPU-hours.", "These runs were for 4 cuts of its faces together."]}}